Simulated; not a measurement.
{"formula": "CoRuP", "space_group": "P4/nmm", "property": "plasma frequency and Fermi velocity", "method": {"name": "r²SCAN", "program": "The DFT code and BoltzTraP2 26.3.1", "known_error": "In our tests on 28 metals, its plasma frequencies missed the measured ones by 13% in the median and were mostly too high, most of all in the magnets Fe and FeSn, at 1.7 and 2.6 times the measured."}, "notes": ["BoltzTraP2 interpolated the bands from 252 irreducible k-points. The sums over the Fermi surface are at 300 K, without spin–orbit coupling. The plasma frequency is Drude's, unscreened. All electrons are taken to have one mean free path λ, which isn't calculated. Correlations that make electrons heavier are left out.", "These are the figures of the magnetic order that is given, and can change much with that order.", "The remaining notes are on the crystal's structure and ground state.", "r²SCAN puts the magnetic metals Cr, Fe and Co too low in energy beside many of their compounds, so one that has been made can seem unstable, most of all where that element is among its competing phases.", "r²SCAN can give a metal moments that are too large, or that the real one lacks, and can choose the wrong order."], "caution": "The crystal's structure or ground state is in some doubt; see the notes after the results.", "structure": {"origin_choice": 2, "cell": {"a": 3.543, "c": 5.654}, "sites": [["Co", "2a", 0.75, 0.25, 0], ["Ru", "2c", 0.25, 0.25, 0.3607], ["P", "2c", 0.25, 0.25, 0.7594]], "relaxed_in": "r²SCAN", "starting_structure": "a calculated one from the Alexandria database"}, "values": {"plasma_frequency_eV": 2.52, "rms_fermi_velocity_1e5_m_per_s": 3.09, "resistivity_times_mean_free_path_1e-16_ohm_m2": 28.8, "lowest_plasma_frequency_eV": 2.44, "highest_plasma_frequency_eV": 2.67, "resistivity_times_mean_free_path_along_best_axis_1e-16_ohm_m2": 26.8, "resistivity_times_mean_free_path_along_worst_axis_1e-16_ohm_m2": 29.8, "spin_polarisation_of_current_percent": 38}, "ground_state": {"method": "r²SCAN", "program": "dft", "energy_above_hull_meV_per_atom": 34, "magnetic_order": "ferromagnetic"}, "notes_on_the_results": {"notes": ["The plasma frequency is 2.44 eV in the ab plane and 2.67 along c, with a root mean square of 2.52.", "The resistivity times λ is 29.8 × 10⁻¹⁶ Ω m² in the ab plane and 26.8 along c, with a harmonic mean of 28.8.", "The mean plasma frequency is 2.09 eV for the majority spin and 1.41 eV for the minority spin, which add in squares. In these sums the two spins have 0.08 and 0.22 states per eV and atom, with root-mean-square velocities of 4.91 and 2.02 × 10⁵ m/s. With one relaxation time, the current's spin polarisation is 38%, in favour of the majority spin.", "The remaining notes are on the crystal's structure and ground state.", "The crystal lies 34 meV per atom above another structure of this formula, one built by analogy with a form of FeCoP, in space group Pnma.", "The ground state leaves out spin–orbit coupling, which is strong on Ru, and can change or remove the moments, and with them the order and any gap."]}, "run_times": {"this_property": ["r²SCAN single point with band energies, 3 runs (6 atoms, 1,568 k-points, spin-polarised): from 8 s (bands at 105 k-points) to 15 s (bands at 320 k-points) on 16 vCPUs (AMD EPYC), summing to 35 s.", "BoltzTraP2, band interpolation and Boltzmann transport, 2 runs (6 atoms, 9 bands): 7 s (105 irreducible k-points) and 7 s (252 irreducible k-points) on 4 vCPUs (Intel Xeon).", "Together these used 10 vCPU-minutes."]}}